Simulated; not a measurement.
{"formula": "WAl5", "space_group": "P6_322", "property": "orbital make-up of the electronic states", "method": {"name": "r²SCAN, with Löwdin's projections of the states", "program": "our DFT code", "known_error": "In our tests on 61 crystals, our DFT code and VASP agreed within 0.05 eV on a centre and 1 point on a share nine times in ten, but another choice of orbitals often changes a share by 10 to 60% of itself, and typically moves a centre by 0.1 eV, or by 0.3 for an early metal's d and 0.7 for a metal's p."}, "notes": ["Our DFT code projects the states on free atoms' orbitals, made orthogonal by Löwdin's method, and our own script averages over energy, so counts and shares are approximate.", "A shell's centre is the mean energy of the middle 80% of its filled states, over all its element's atoms, and its marks are the means around their 10% and 90% points. Its count includes its share of the bonds, so a formally empty shell has one too.", "Energies are from the Fermi level, and states are counted down to −17 eV. A shell may have gaps between its marks, so its centre is a mean and needn't be a level. Weight in a distant band can pull a mark far out, and the centre too.", "Densities of states are of both spins, and are converged to about 5%, except beside narrow peaks and in dips. Those at the Fermi level are averaged over about 0.1 eV, so beside a steep edge they take in its tail.", "The rest of the states lies in shells that aren't named, such as most elements' outer s, or in no orbital, as between the atoms. Most metals' empty p shells aren't projected on, so their neighbours' counts and shares take in part of that weight.", "These states are calculated without spin–orbit coupling, which would split W 5d."], "structure": {"cell": {"a": 4.869, "c": 8.831}, "sites": [["W", "2c", "1/3", "2/3", 0.25], ["Al", "2b", 0, 0, 0.25], ["Al", "2d", "1/3", "2/3", 0.75], ["Al", "6g", 0.6629, 0, 0]], "relaxed_in": "r²SCAN", "starting_structure": "a calculated one from the Materials Project"}, "values": {"filled_shells": {"W 5d": {"electrons_per_atom": 5.5, "centre_eV": -2.37, "lower_mark_eV": -5.4, "upper_mark_eV": -0.9}, "Al 3p": {"electrons_per_atom": 2.1, "centre_eV": -4.55, "lower_mark_eV": -9.0, "upper_mark_eV": -1.3}}, "states_at_the_fermi_level_per_eV_per_atom": 0.15, "mean_states_per_eV_per_atom_in_ranges_from_the_fermi_level": {"−1.5 to 0 eV": 0.38, "−0.3 to 0 eV": 0.13, "0 to 0.3 eV": 0.19, "0 to 1.5 eV": 0.31}, "shares_at_the_fermi_level_percent": {"Al 3p": 42, "W 5d": 41, "the rest": 17}, "states_at_the_fermi_level_per_eV_per_atom_of_its_element": {"W 5d": 0.38, "Al 3p": 0.077}}, "ground_state": {"method": "r²SCAN", "program": "our DFT code", "energy_above_hull_meV_per_atom": 0, "magnetic_order": "none"}, "notes_on_the_results": {"notes": ["Within 1.5 eV of the Fermi level the density of states, per eV and atom and averaged over about 0.1 eV, is highest (0.86) at the lower end of that range. Within 1.5 eV of the Fermi level it is lowest (0.13) at −0.25 eV."]}, "run_times": {"this_property": ["Our DFT code, r²SCAN single point with density of states (12 atoms, 324 k-points, 2,048-point k-mesh for the density of states): 10 s on 16 vCPUs (AMD EPYC)."]}}